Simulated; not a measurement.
{"formula": "BaSrF4", "space_group": "P4/mmm", "property": "elastic stiffness", "method": {"name": "r²SCAN, from the stresses under strains of about 1% with the atoms relaxed, at 0 K", "program": "dft", "known_error": "In our tests of r²SCAN on semiconductors and insulators without moments, the bulk modulus was typically 6% from the measured one (167 crystals), and the shear modulus 4%, mostly too high (57)."}, "notes": ["The constants are the independent ones, in Voigt's notation, with x along a and y in the plane of a and b.", "The first three moduli are a polycrystal's, as Hill's means of Reuss's and Voigt's bounds, and they give the sound speeds and the Debye temperature. The hydrostatic bulk modulus is a single crystal's, in the limit of zero pressure. The minimum conductivity is Cahill's estimate of what vibrations alone would carry in the same solid fully disordered, at high temperature, and isn't the crystal's.", "An elastically stable crystal can still have unstable vibrations.", "The remaining notes are on the crystal's structure and ground state.", "The gap of a halide in r²SCAN is typically 25 to 35% too narrow, by our tests."], "structure": {"cell": {"a": 4.224, "c": 6.039}, "sites": [["Ba", "1a", 0, 0, 0], ["Sr", "1d", 0.5, 0.5, 0.5], ["F", "4i", 0, 0.5, 0.2649]], "relaxed_in": "r²SCAN", "starting_structure": "a calculated one from the Open Quantum Materials Database"}, "values": {"bulk_modulus_GPa": 66.8, "shear_modulus_GPa": 29.8, "young_modulus_GPa": 77.7, "poisson_ratio": 0.31, "elastically_stable": true, "elastic_constants_GPa": {"C11": 104, "C12": 46.5, "C13": 46.8, "C33": 113, "C44": 28.7, "C66": 31.1}, "density_g_per_cm3": 4.64, "hydrostatic_bulk_modulus_GPa": 66.8, "bulk_modulus_bounds_GPa": [66.8, 66.8], "shear_modulus_bounds_GPa": [29.7, 29.8], "universal_anisotropy_index": 0.01, "bulk_over_shear_modulus": 2.25, "young_moduli_along_x_y_z_GPa": [76.0, 76.0, 84.3], "linear_compressibilities_along_x_y_z_per_TPa": [5.25, 5.25, 4.49], "longitudinal_sound_speed_km_per_s": 4.79, "transverse_sound_speed_km_per_s": 2.53, "mean_sound_speed_km_per_s": 2.83, "debye_temperature_K": 322, "minimum_lattice_thermal_conductivity_W_per_m_K": 0.8}, "ground_state": {"method": "r²SCAN", "program": "dft", "energy_above_hull_meV_per_atom": 17, "magnetic_order": "none"}, "run_times": {"this_property": ["r²SCAN relaxation in a fixed cell for the elastic constants, 2 runs (6 atoms, 245 k-points, 3 steps): 10 to 13 s each on 16 vCPUs (Intel Xeon).", "r²SCAN relaxation in a fixed cell for the elastic constants, 2 runs (6 atoms, 245 k-points): 11 s (1 step) and 14 s (2 steps) on 4 vCPUs (Intel Xeon).", "Together these used 7.8 vCPU-minutes."]}}